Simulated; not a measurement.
{"material": "amorphous Ge₂₀Se₅₉Te₂₁", "nominal_atomic_percent": {"Ge": 20.0, "Se": 59.0, "Te": 21.0}, "how_its_cells_were_made": "A learned potential (a NEP) cooled 6 melts of about 100 atoms (starting temperature 1200 K) at 0.7 K/ps, under 0.3 GPa, and another, PET-MAD, annealed them. VASP, in r²SCAN+rVV10 without spin, then relaxed each glass's atoms and volume at 0 K. The melts were cooled under a load, which was chosen to bring six trial glasses near their measured densities. So fast a quench leaves more disorder than a real glass has, and the composition may really crystallise or unmix.", "cells": 6, "density": {"method": "The volume that VASP's r²SCAN+rVV10 gave after the learned potential's quench.", "known_error": "It was about 4% under the measured density in 32 chalcogenide glasses and films.", "g_per_cm3": 4.59}, "thermal_conductivity": {"method": "Calculated by the harmonic theory of Allen and Feldman, in r²SCAN+rVV10 without spin, by our plane-wave PAW DFT code. That relaxed each cell's atoms again at its volume, to 0.003 eV/Å, and found its force constants by perturbation theory, at 300 eV and Γ. They were interpolated to 4×4×4 wavevectors, with the long-ranged forces of the Born charges. Those forces are left out in cell 4, and the levels there are smeared by 0.05 eV. A mode's diffusivity sums its couplings to the others by the heat flux, and we gave that sum's delta function a Gaussian's standard deviation of 0.34 to 0.36 meV, which is four spacings of the lower half of the modes. The modes have Bose–Einstein statistics, and the structure is frozen at every temperature. Anharmonicity, the long free paths of sound waves, any electrons' heat and a film's interfaces are left out.", "known_error": "It usually reads low, and it failed its check on changes. For about 35 chalcogenide glasses and films at room temperature, it gave a median of about 0.75 of the measured value, and 0.6 to 1.15 for eight in ten. Most bulk selenides read about 0.7, as did Ge₂Sb₂Te₅, the best-measured film, while one laboratory's films and two Te-rich glasses mostly read high. It followed the changes among bulk Ge–Ga–Se glasses, but among like tellurides it did worse than assuming none. Other temperatures are unchecked, and many such glasses soften or crystallise below 600 K.", "numerical_tests": "In tests on about ten chalcogenide cells, another k-point moved the value at 300 K by up to 4%, and the recommended 500 eV by about 1% at most. Leaving out the Born charges' forces lowered it by 2 to 6%. VASP's force constants, with our own sum, gave 7% more in one cell. Twice the atoms moved GeSe₂'s by −1 ± 3%.", "cautions": ["Some of these results are doubtful; see the notes after them."], "at_300_k_w_per_m_k": 0.131, "its_standard_error_over_the_cells": 0.004, "by_cell_at_300_k_w_per_m_k": {"1": 0.123, "2": 0.141, "3": 0.126, "4": 0.132, "5": 0.145, "6": 0.121}, "thermal_diffusivity_at_300_k_mm2_per_s": 0.106, "by_temperature_w_per_m_k": {"100 K": 0.121, "150 K": 0.127, "200 K": 0.129, "250 K": 0.131, "300 K": 0.131, "400 K": 0.132, "500 K": 0.132, "600 K": 0.133}, "notes_on_the_results": {"cautions": ["In cell 2, some interpolated modes away from Γ are imaginary, and are left out.", "Cell 4: Its response to a field was very uneven, or off by over 10% by the program's estimate, so it was run again without the field."]}}, "minimum_thermal_conductivity": {"method": "Cahill and Pohl's formula, for comparison, with the speeds of sound from Voigt's averages of VASP's r²SCAN+rVV10 elastic constants. For those a learned potential proposed how the ions follow a strain.", "known_error": "It reads high. For about 35 chalcogenides, the value at 300 K was a median 1.3 times the measured one, and 1.1 to 2.1 for eight in ten. Such cells' Young's moduli average about 14% under the measured ones, so the speeds are probably a little low.", "longitudinal_and_transverse_speeds_km_per_s": [2.1, 1.13], "at_300_k_w_per_m_k": 0.24, "at_high_temperature_w_per_m_k": 0.24}, "thermodynamics": {"method": "Our harmonic sums over the same r²SCAN+rVV10 modes of our DFT code, at constant volume.", "known_error": "They weren't checked against measurements. They leave out anharmonicity, expansion, the glass transition and the configurational entropy.", "heat_capacity_j_per_g_k": {"100 K": 0.202, "150 K": 0.238, "200 K": 0.255, "250 K": 0.264, "300 K": 0.27, "400 K": 0.276, "500 K": 0.278, "600 K": 0.28}, "vibrational_entropy_at_300_k_j_per_k_and_mole_of_atoms": 43.0, "zero_point_energy_mev_per_atom": 25.4}, "vibrations": {"method": "Our sums over the same harmonic r²SCAN+rVV10 modes and Allen–Feldman diffusivities of our DFT code, with the cells pooled. A participation ratio is 1 where all atoms share a mode's energy equally.", "known_error": "They weren't checked against measurements. In four cells of various glasses, VASP's wavenumbers agreed within about 5 cm⁻¹ (root mean square). So small a cell describes the lowest band poorly, and overstates a localised mode's participation ratio.", "columns": ["per cent of the modes", "their mean diffusivity in mm²/s", "per cent of the conductivity at 300 K", "their mean participation ratio at Γ", "per cent of the infrared intensity at Γ, by the Born charges of cells 1, 2, 3, 5 and 6"], "by_wavenumber_per_cm": {"0 to 20": [3.3, 0.413, 13.6, 0.37, 0.3], "20 to 40": [9.9, 0.267, 26.2, 0.43, 1.2], "40 to 60": [11.8, 0.186, 21.6, 0.43, 2.0], "60 to 80": [12.0, 0.136, 16.0, 0.43, 3.3], "80 to 100": [10.6, 0.097, 10.1, 0.38, 3.8], "100 to 120": [7.7, 0.062, 4.7, 0.32, 4.8], "120 to 140": [4.1, 0.031, 1.2, 0.22, 2.9], "140 to 160": [2.3, 0.011, 0.2, 0.11, 1.3], "160 to 180": [3.0, 0.011, 0.3, 0.08, 3.7], "180 to 200": [6.1, 0.017, 1.0, 0.11, 7.2], "200 to 220": [5.4, 0.013, 0.6, 0.09, 5.2], "220 to 240": [4.1, 0.005, 0.2, 0.05, 6.0], "240 to 260": [4.8, 0.026, 1.1, 0.11, 25.1], "260 to 280": [5.7, 0.035, 1.7, 0.14, 18.3], "280 to 300": [5.1, 0.021, 0.9, 0.12, 7.6], "300 to 320": [3.8, 0.015, 0.5, 0.1, 7.1], "320 to 340": [0.2, 0.004, 0.0, 0.06, 0.4]}}, "dielectric_response": {"method": "Perturbation theory in r²SCAN+rVV10 by our DFT code, on one shifted k-point, with the ions' part from the harmonic modes at Γ. One soft mode can dominate that part in a cell, so these are medians over cells 1, 2, 3, 5 and 6.", "known_error": "These weren't checked against measurements, and defect levels in a quenched cell's gap can inflate them. In 99 chalcogenide cells the electronic constant was a median 6% above that of a method in VASP, and the static one 9%. In cells 2, 5 and 6, the program warned that the k-points may be too few for this response.", "electronic_dielectric_constant": 8.1, "static_dielectric_constant": 11.4, "mean_born_charges_e": {"Ge": 2.47, "Se": -1.02, "Te": 0.57}}, "run_times": ["r²SCAN+rVV10 relaxation, perturbation theory with a field and Allen–Feldman sums in our DFT code, 6 runs (100 atoms): 1,208 to 1,440 s each on 16 vCPUs (AMD EPYC).", "r²SCAN+rVV10 relaxation, perturbation theory and Allen–Feldman sums in our DFT code (100 atoms): 1,153 s on 16 vCPUs (AMD EPYC)."]}